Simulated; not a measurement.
{"formula": "K2Hg3Si2S8", "space_group": "C2", "property": "orbital make-up of the electronic states", "method": {"name": "r²SCAN+rVV10, with Löwdin's projections of the states", "program": "our DFT code", "known_error": "In our tests on 61 crystals, our DFT code and VASP agreed within 0.05 eV on a centre and 1 point on a share nine times in ten, but another choice of orbitals often changes a share by 10 to 60% of itself, and typically moves a centre by 0.1 eV, or by 0.3 for an early metal's d and 0.7 for a metal's p."}, "notes": ["Our DFT code projects the states on free atoms' orbitals, made orthogonal by Löwdin's method, and our own script averages over energy, so counts and shares are approximate.", "A shell's centre is the mean energy of the middle 80% of its filled states, over all its element's atoms, and its marks are the means around their 10% and 90% points. Its count includes its share of the bonds, so a formally empty shell has one too.", "Energies are from the valence-band top, and states are counted down to −17 eV. A shell may have gaps between its marks, so its centre is a mean and needn't be a level. Weight in a distant band can pull a mark far out, and the centre too.", "The shares of the highest filled and the lowest empty state are means over any states that are degenerate with them. Those within 0.3 eV can differ, since a flatter band nearby can outweigh that state.", "These states are calculated without spin–orbit coupling, which would split Hg 5d.", "The remaining notes are on the crystal's structure and ground state.", "The gap in r²SCAN+rVV10 is typically 20 to 30% too narrow, by our tests."], "caution": "Some of these results are doubtful; see the notes after them.", "structure": {"cell": {"a": 9.61, "b": 8.132, "c": 9.58, "beta": 93.98}, "sites": [["K", "4c", 0.2235, 0, 0.7355], ["Hg", "2a", 0, 0.321, 0], ["Hg", "2a", 0, 0.8077, 0], ["Hg", "2b", 0, 0.6363, 0.5], ["Si", "4c", 0.2345, 0.4961, 0.7674], ["S", "4c", 0.0457, 0.3551, 0.7538], ["S", "4c", 0.0817, 0.8475, 0.2431], ["S", "4c", 0.2391, 0.6363, 0.5765], ["S", "4c", 0.2507, 0.1384, 0.0506]], "relaxed_in": "r²SCAN+rVV10", "starting_structure": "a calculated one from the Open Quantum Materials Database"}, "values": {"filled_shells": {"K 3p": {"electrons_per_atom": 6.0, "centre_eV": -13.08, "lower_mark_eV": -13.3, "upper_mark_eV": -12.7}, "Hg 5d": {"electrons_per_atom": 9.9, "centre_eV": -6.65, "lower_mark_eV": -7.4, "upper_mark_eV": -5.5}, "Si 3p": {"electrons_per_atom": 2.2, "centre_eV": null, "lower_mark_eV": null, "upper_mark_eV": -3.0}, "S 3p": {"electrons_per_atom": 4.8, "centre_eV": -2.55, "lower_mark_eV": -6.0, "upper_mark_eV": -0.8}}, "shares_within_0.3_eV_of_the_valence_band_top_percent": {"S 3p": 84, "Hg 5d": 8, "Si 3p": 2, "the rest": 6}, "shares_within_0.3_eV_of_the_conduction_band_bottom_percent": {"S 3p": 36, "Hg 5d": 4, "Si 3p": 3, "the rest": 58}, "shares_of_the_highest_filled_state_percent": {"S 3p": 83, "Hg 5d": 9, "Si 3p": 1, "the rest": 7}, "shares_of_the_lowest_empty_state_percent": {"S 3p": 33, "Hg 5d": 5, "Si 3p": 2, "the rest": 60}}, "ground_state": {"method": "r²SCAN+rVV10", "program": "our DFT code", "energy_above_hull_meV_per_atom": 0, "magnetic_order": "none"}, "notes_on_the_results": {"notes": ["Part of Si 3p lies far down, among the s bands, which pull its lower mark down to −13.1 eV, and can pull its centre too, which comes out at −7.09 eV, so neither is given as a value.", "The highest energy at which K 3p holds most of the states is −12.92 eV, with no empty range between that and the next filled states.", "The rest of the states lies in shells that aren't named, such as most elements' outer s, or in no orbital, as between the atoms. At the conduction-band bottom it is so large that the named shells are a poor description. Most metals' empty p shells aren't projected on, so their neighbours' counts and shares take in part of that weight."]}, "run_times": {"this_property": ["Our DFT code, r²SCAN+rVV10 single point with density of states (15 atoms, 48 k-points, 486-point k-mesh for the density of states): 43 s on 16 vCPUs (AMD EPYC)."]}}